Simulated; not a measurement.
{"formula": "TiCu2", "space_group": "I4/mmm", "property": "optical response and colour of a metal", "method": {"name": "r²SCAN", "program": "dft", "known_error": "In our tests on 21 metals, its reflectance near 633 nm missed the measured one by 4 percentage points in the median, but by 19 to 28 in copper, TiN and AuAl₂, and in an earlier test by 38 in VN."}, "notes": ["The spectrum is that of independent particles, without local fields or spin–orbit coupling. The free electrons' damping isn't calculated, but taken as 0.1 eV. The transitions between bands are smeared by 0.1 eV, and their lifetimes, which would smooth peaks and dips, are left out.", "A reflectance is a flat surface's at normal incidence, and the colour is that of its mirror reflection in daylight. They and ε are means over polarisations. The film is free-standing and has that mean ε, and the sunlight is AM1.5G. The sphere is far smaller than the wavelength, and a value for a range is a mean over photon energy. The dip is the lowest clear local minimum from 390 to 750 nm, and its place is only rough.", "r²SCAN puts the filled d bands of Cu too high, so any transitions from them begin too low, in a true metal by some tenths of an eV. These are the figures of the magnetic order that is given, and can change much with that order. The plasma energy and colour can be far off if the moments are false.", "The lowest plasmon is taken as the first energy at which ε₁ rises through zero with an ε₂ under 2, or under 5 if that zero is sharp. The strongest peak of energy loss can lie far higher. Over 8 eV ε₁ often grazes zero, so the plasmon can be many eV wide, and another zero could have counted. Its energy hasn't been tested against measurement.", "The remaining notes are on the crystal's structure and ground state.", "r²SCAN can give a metal moments that are too large, or that the real one lacks, and can choose the wrong order."], "structure": {"cell": {"a": 3.131, "c": 8.075}, "sites": [["Ti", "2a", 0, 0, 0], ["Cu", "4e", 0, 0, 0.3264]], "relaxed_in": "r²SCAN", "starting_structure": "a calculated one from the Alexandria database"}, "values": {"unscreened_plasma_energy_of_free_electrons_eV": 2.88, "least_unscreened_plasma_energy_over_polarisations_eV": 2.06, "polarisation_of_plasmon_and_onset": "across c", "lowest_plasmon_eV": 13.74, "interband_onset_eV": null, "reflectance_percent": {"450 nm": 44, "550 nm": 54, "633 nm": 51, "650 nm": 51}, "permittivity_at_633_nm": {"ε1": 4.0, "ε2": 21}, "dip_in_reflectance": {"wavelength_nm": 420, "reflectance_percent": 41}, "interband_ε2": {"0.5 eV": 16, "0.75 eV": 31, "1 eV": 35, "1.25 eV": 32, "1.5 eV": 27, "2 eV": 21, "3 eV": 13, "5 eV": 11}, "colour_CIELAB": {"L*": 78, "a*": -4, "b*": 8, "C*": 10}, "sunlight_absorbed_by_an_opaque_piece_percent": 47, "daylight_through_a_10_nm_film_percent": 24, "width_of_hyperbolic_range_eV": 0.0, "absorption_of_a_small_sphere_in_water_um2_per_um3": {"400 to 700 nm": 14, "700 to 1350 nm": 4.3}, "mean_interband_ε2_from_800_to_2500_nm": 30}, "ground_state": {"method": "r²SCAN", "program": "dft", "energy_above_hull_meV_per_atom": 11, "magnetic_order": "antiferromagnetic"}, "notes_on_the_results": {"notes": ["The free electrons' plasma energy is 2.88 eV (3.2 across c and 2.1 along c). The plasmon is given for light polarised across c, where the crystal conducts best. That polarisation's ε₁ first rises through zero at 0.53 eV, but with an ε₂ of 21 that is too damped to count as a plasmon. The lowest zero that is sharp, or has little loss, is the plasmon at 13.74 eV.", "Up to 8 eV, the mean ε₂ of the transitions between bands has local peaks of 38 at 1.1 eV and 19 at 4.2 eV. For light polarised across c, the ε₂ of the transitions between bands is already over 1 at 0.3 eV, the lowest energy that is looked at, so no onset is given. A clear window, in which it stays under 1 just above the plasmon, is looked for only where the plasmon lies under 5 eV.", "At 633 nm, by axis, ε is 6.1 + 17i across c and −0.38 + 30i along c. Depending on the polarisation, it reflects 46% across c and 60% along c, a contrast of 14 points.", "The absorption of a small sphere of it in water has no strong, clear peak between 0.5 and 5 eV, but rises to 52 μm² per μm³ by 5 eV. The sphere's plasmon needs ε₁ near −3.5 and a small ε₂.", "From 1.93 eV to 2.90 eV, ε₁ is negative for one polarisation and positive for another, and that is the widest of several such stretches. But to count as hyperbolic it has to be larger in size than ε₂ in both, and no such range is 0.05 eV wide. Within that stretch it comes nearest at 2.65 eV, where ε is 5.7 + 14i across c and −4.2 + 9.8i along c.", "The remaining notes are on the crystal's structure and ground state.", "The crystal lies 11 meV per atom above another structure of this formula, one from the Materials Project in space group Cmcm."]}, "run_times": {"this_property": ["r²SCAN single point with independent-particle optics (6 atoms, 2,700 k-points, 1,350-point k-mesh for the optics, 87 bands, k·p interpolation between the k-points, spin-polarised): 2.0 min on 16 vCPUs (Intel Xeon)."]}}